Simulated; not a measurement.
{"formula": "Rh2Sn", "space_group": "Pnma", "property": "surface energy and work function", "of": {"face": "(1 0 0)", "termination": "Rh, with Rh at 1.19 Å beneath it as cut"}, "method": {"name": "r²SCAN on a slab", "program": "dft", "known_error": "In our r²SCAN tests, work functions were 0.2 eV too low on average and up to 0.7 (37 faces of 16 crystals), and five elements' mean surface energies within 21% of measurement; compounds' are untested."}, "notes": ["The surface stress is rough: in our test on one face of a metal, it went from 0.8 to 1.9 N/m with the mesh and the thickness.", "The cut isn't flat, but goes round some atoms.", "The cut breaks 29.4 Rh–Rh (2.80 to 3.04 Å) and 29.4 Rh–Sn (2.66 to 2.93 Å) bonds per nm², for the two new faces together.", "The slab is bare and stoichiometric. A learned potential (PET-OMat) chose its cut and starting positions, from which r²SCAN relaxed it. A reconstruction may have been missed, and no other thickness was tried.", "The values leave out spin–orbit coupling."], "caution": "The crystal's structure or ground state is in some doubt; see the notes after the results.", "structure": {"cell": {"a": 5.544, "b": 4.235, "c": 8.039}, "sites": [["Rh", "4c", 0.0463, 0.25, 0.2245], ["Rh", "4c", 0.1688, 0.25, 0.5694], ["Sn", "4c", 0.1907, 0.25, 0.8988]], "relaxed_in": "r²SCAN", "starting_structure": "a measured one from the Crystallography Open Database", "slab": {"atoms": 24, "thickness_A": 11.1, "surface_cell": {"a": 4.24, "b": 8.04, "gamma": 90.0}}}, "values": {"surface_energy_J_per_m2": 1.68, "work_function_eV": 4.4, "tensile_surface_stress_averaged_over_directions_N_per_m": 1.4, "outer_atoms_move_out_from_slab_middle_A": {"Rh": -0.47}}, "ground_state": {"method": "r²SCAN", "program": "dft", "energy_above_hull_meV_per_atom": 0, "magnetic_order": "ferromagnetic", "kind_of_order_is_decided_in_this_method": false}, "notes_on_the_results": {"notes": ["The slab loses the crystal's weak moments, of up to 0.21 μB, so its energy is counted from the crystal without them.", "Another cut of this face gives 1.62 J/m².", "The remaining notes are on the crystal's structure and ground state.", "The magnetic order is undecided, since the lowest states are too close to rank with confidence. DFT often gives a metal weak moments that the real one lacks, so this one's may not be real."]}, "run_times": {"this_property": ["The learned potential PET-OMat, first guess at the structure, which DFT may not use (12 atoms): 9 s on 4 vCPUs (Intel Xeon).", "The learned potential PET-OMat, screening and relaxations of candidate slabs, 3 runs (at most 96 atoms): from 30 s (1 face) to 2.2 min (15 faces) on 16 vCPUs (Intel Xeon), summing to 3.4 min.", "r²SCAN relaxation in a fixed cell, 6 runs (spin-polarised, cell with vacuum): from 4.4 min (24 atoms, 63 k-points, 5 steps) to 43 min (60 atoms, 20 k-points, 5 steps) on 16 vCPUs, summing to 1.8 h.", "r²SCAN single point, 9 runs: from 26 s (12 atoms, 1,092 k-points) to 4.2 min (24 atoms, 130 k-points, spin-polarised, cell with vacuum) on 16 vCPUs, summing to 19 min.", "Together these used 34 vCPU-hours.", "These runs were for 4 cuts of its faces together."]}}